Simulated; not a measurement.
{"step": "Ru(acac)* + H* → Ru* + Hacac*", "abbreviations": {"Hacac": "acetylacetone (enol), C5H8O2", "acac": "acetylacetonate, C5H7O2"}, "face": "Ru(10-15)", "about": "Part of a network of reactions for the thermal atomic layer deposition of Ru on itself. The slab was cut from the crystal at rev-vdW-DF2's lattice (a = 2.711, c = 4.276 Å), and is 7.2 Å thick, with its lowest 50% of atoms held. It has narrow (0001) terraces, between steps of both close-packed sorts. In rev-vdW-DF2's tests of this slab with Cl, CO and an adatom, a finer k-mesh than the energies' moved an energy of adsorption by up to 0.01 eV (0.6%), a wider cell (where the site was the same) by 0.01 eV (0.6%), and more held layers by 0.13 eV (7.0%), where the percentages are of those energies' mean size.", "method": "Plane-wave PAW DFT in our DFT code. rev-vdW-DF2 made the structures and vibrations, from starts that learned potentials proposed, and r²SCAN+rVV10, optB88-vdW and RPBE are single points on those structures. optB88-vdW is close kin to rev-vdW-DF2, so their agreement shows little, and RPBE has no dispersion, so it binds large fragments too weakly. A star marks what is adsorbed. Each fragment is alone in its cell on a clean face, where a film that grows is crowded and rough. Energies are electronic, with no zero-point energy unless they say so. The slab is Ru80, with its lowest 40 atoms held, in a cell of 1.35 nm² by 25 Å, with a dipole correction. Its k-mesh is 2×2 shifted for structures and 3×3 for energies, which are extrapolated from a Gaussian smearing of 0.2 eV. Each energy had a search for lower electronic states. rev-vdW-DF2's also tested for a magnet, and the other methods have spin only where it found one. Wavenumbers are with the slab held still, so by the reduced mass the stretch of a bond to one of its atoms is too low, by up to about half where that atom is much the lighter. Reactants and products are each at their lowest found, and apart, from runs that aren't among those timed here. Atoms count as bonded within 1.22 times the sum of their covalent radii plus 0.1 Å, and hollows of different stacking aren't told apart.", "search": "The learned potential PET-MAD began 64 scans, and refined the lowest, which it also tried at 24 other places. Another learned potential climbed from 32 copies of the lowest tops. DFT tried 2 of the lowest paths, and a lower one may exist. Moves between sites and conformers are taken to be faster than the step. One calculator jumped between all these structures, which is the likely cause of any warning on its trajectory's energy.", "known_errors": ["Against 15 barriers of small molecules on Ru, Rh, Ir and NiAl, derived from measurements (three are those of functionals that match molecular beams, one of them RPBE), the mean absolute error was 0.41 eV (46% of the mean size) in rev-vdW-DF2, 0.50 (55%) in r²SCAN+rVV10, 0.35 (39%) in optB88-vdW and 0.16 (18%) in RPBE. On average rev-vdW-DF2 put the 7 from the gas 0.56 eV (77%) too low, the 5 splittings on the surface 0.29 eV (31%) too low and the 3 recombinations 0.28 eV (22%) too high. In rev-vdW-DF2, 29 differences between them of over 0.2 eV (0.87 on average) were 58% off, and 86% had the right sign. So rev-vdW-DF2 missed our pass mark (0.2 eV and 25%, with differences under 50% off and 85% right in sign). RPBE met it. Trends between faces are barely tested. No measured case had a halogen, a precursor or a large ligand, or was on Mo or a silicide.", "In all 26 whole reactions that were checked against tabulated enthalpies (of metal halides, carbonyls and RuO₄), all four methods put the way from the gaseous precursor to the film too far uphill, by a mean 1.6 to 1.9 eV a molecule (47% to 57% of the mean size). Their spread doesn't show this error, and how it's shared among the steps is unknown.", "A random 162 steps were searched again on PET-MAD alone, about three times as hard and from another seed. In rev-vdW-DF2 its top was over 0.1 eV lower (about 14% of a typical barrier) in 24, and that much higher in 11. Only 10 of the lower ones were converged saddles that lead to the products, and those were at most 0.5 eV lower.", "As a test of the program alone, VASP made r²SCAN+rVV10 single points on the same structures for 1099 steps of smaller fragments without spin. Its barriers differed from our DFT code's by a mean 0.004 eV (0.6% of their mean size), and by at most 0.03."], "outcome": "The top is a saddle that was converged on DFT's forces, with a negative curvature along its mode. DFT relaxations from its two sides gave the structures before and after it. Those could stop at 0.05 eV/Å, so either may be a shelf and no true minimum. It's the highest point of a path of several stages, not all of which DFT followed.", "top_above_the_reactants_eV": {"r²SCAN+rVV10": 1.97, "optB88-vdW": 1.73, "RPBE": 1.84}, "reaction_energy_eV": {"rev-vdW-DF2": 0.52, "r²SCAN+rVV10": 0.6, "optB88-vdW": 0.53, "RPBE": 0.41, "range": "0.19 eV, 37% of their mean size (0.08 eV without RPBE)", "signs": "agree"}, "rates": {"about": "By transition-state theory, at kT/h over the highest in free energy of the top and the two sides, with no tunnelling, diffusion or count of equivalent paths. Where two fragments meet, a constant is per site, and is to be multiplied by both coverages. The adsorbate's atoms vibrate harmonically on a rigid slab, with imaginary modes and those under 50 cm⁻¹ raised to that, which understates the entropy of what is loosely bound.", "°C": [200, 300, 400], "forward": {"rev-vdW-DF2_zero_point_change_to_the_top_eV": -0.08, "rev-vdW-DF2_prefactor_over_the_top_at_300_°C_per_s": "1.5e+13", "log10_rate_constant_per_s": {"rev-vdW-DF2": [-4.4, -1.3, 0.9], "r²SCAN+rVV10": [-7.0, -3.5, -0.9], "optB88-vdW": [-4.5, -1.4, 0.8], "RPBE": [-5.6, -2.3, 0.1], "range": [2.6, 2.2, 1.8], "range_without_RPBE": [2.6, 2.2, 1.8]}}, "backward": {"rev-vdW-DF2_zero_point_change_to_the_top_eV": -0.22, "rev-vdW-DF2_prefactor_over_the_top_at_300_°C_per_s": "1.7e+13", "log10_rate_constant_per_s": {"rev-vdW-DF2": [2.7, 4.6, 6.0], "r²SCAN+rVV10": [0.9, 3.1, 4.7], "optB88-vdW": [2.7, 4.6, 6.0], "RPBE": [0.4, 2.7, 4.3], "range": [2.3, 1.9, 1.7], "range_without_RPBE": [1.8, 1.5, 1.3]}}}, "in_rev-vdW-DF2": {"apart": {"Ru(acac)*": "Ru to 5 Ru; O to 1 Ru (×2); C to 1 Ru (×2)", "H*": "H to 2 Ru", "Ru*": "Ru to 5 Ru", "Hacac*": "O to 1 Ru (×2); C to 1 Ru (×2)"}, "along_the_path": {"before": {"eV_against_the_top_on_the_structures_mesh": -1.4, "parting_Ru1–O15_Å": 2.02, "forming_O7–H16_Å": 3.6, "bonded": "Ru to 5 Ru; C to 1 Ru (×2); O to 1 Ru; H to 3 Ru"}, "top": {"eV_against_the_top_on_the_structures_mesh": 0.0, "parting_Ru1–O15_Å": 2.23, "forming_O7–H16_Å": 1.36, "bonded": "Ru to 5 Ru; C to 1 Ru (×2); O to 1 Ru; H to 1 Ru"}, "after": {"eV_against_the_top_on_the_structures_mesh": -0.5, "parting_Ru1–O15_Å": 2.25, "forming_O7–H16_Å": 0.99, "bonded": "Ru to 5 Ru; C to 1 Ru (×2); O to 1 Ru"}}, "at_the_top": {"bonds_to_the_slab_Å": {"Ru1–Ru(s)": [2.52, 2.56, 2.57, 2.68, 2.68], "C6–Ru(s)": [2.21], "O7–Ru(s)": [2.11], "C8–Ru(s)": [2.25], "H16–Ru(s)": [1.9]}, "own_bonds_Å": {"C2–C6": 1.51, "C6–O7": 1.39, "C6–C8": 1.45, "C8–C10": 1.42, "C10–C11": 1.5, "Ru1–O15": 2.23, "C10–O15": 1.31}, "bader_charge_e": -0.59, "bader_charges_e": {"Ru1": 0.12, "C2": 0.03, "C6": 0.42, "O7": -0.97, "C8": -0.13, "C10": 0.68, "C11": 0.0, "O15": -1.1}, "work_function_eV": {"clean": 4.87, "with_it": 4.4}, "d_band_centre_of_the_bonded_atoms_when_clean_eV": -1.45, "largest_move_of_a_slab_atom_Å": 0.13, "wavenumbers_cm-1": "1309i 44 80 86 99 113 128 132 177 181 205 219 249 282 327 378 384 470 496 561 615 786 803 824 833 882 956 989 995 1001 1102 1207 1244 1327 1339 1344 1401 1407 1410 1416 1454 2880 2901 2950 2962 3018 3032 3069", "structure_Å": "Ru1 0.00 0.00 0.73; C2 -5.59 -3.22 2.18; H3 -5.89 -2.84 3.18; H4 -5.33 -4.28 2.26; H5 -6.46 -3.13 1.52; C6 -4.44 -2.40 1.67; O7 -4.78 -1.07 1.46; C8 -3.11 -2.73 2.14; H9 -3.03 -3.69 2.66; C10 -1.93 -1.95 2.15; C11 -0.68 -2.52 2.77; H12 -0.49 -2.01 3.73; H13 -0.76 -3.60 2.94; H14 0.19 -2.32 2.11; O15 -1.86 -0.71 1.73; H16 -5.64 -0.99 0.41; Ru(s) 0.80 0.11 -1.66; Ru(s) -1.58 1.27 -0.84; Ru(s) -1.25 -1.53 -0.92; Ru(s) 2.04 1.58 0.02; Ru(s) 2.36 -1.07 0.02; Ru(s) -3.26 -3.07 -0.08; Ru(s) -3.50 -0.38 -0.07; Ru(s) -5.81 -0.60 -1.44"}}, "run_times": ["a search for a fragment's poses with the learned potential PET-MAD (95 atoms): 835 s on 16 vCPUs (AMD EPYC).", "a search for a step's saddles with the learned potential PET-MAD (96 atoms): 7,045 s on 16 vCPUs (Intel Xeon).", "rev-vdW-DF2 search for a saddle and its ends in our DFT code, with the learned potential PET-MAD choosing the steps, 2 runs (96 atoms): 1,056 to 4,475 s each on 16 vCPUs (AMD EPYC, Intel Xeon).", "rev-vdW-DF2 relaxation of a slab in our DFT code (80 atoms): 45 s on 16 vCPUs (AMD EPYC).", "rev-vdW-DF2 single point on a slab in our DFT code, with a search for lower electronic states, 3 runs (80 to 96 atoms): 31 to 564 s each on 16 vCPUs (AMD EPYC).", "r²SCAN+rVV10 single point on a slab in our DFT code, with a search for lower electronic states, 2 runs (80 to 96 atoms): 170 to 223 s each on 16 vCPUs (AMD EPYC).", "optB88-vdW single point on a slab in our DFT code, with a search for lower electronic states, 2 runs (80 to 96 atoms): 45 to 310 s each on 16 vCPUs (AMD EPYC, Intel Xeon).", "RPBE single point on a slab in our DFT code, with a search for lower electronic states, 2 runs (80 to 96 atoms): 39 to 190 s each on 16 vCPUs (AMD EPYC, Intel Xeon).", "searches for saddles and their ends with a learned potential, and not DFT (96 atoms): 28 s on one shared H100.", "rev-vdW-DF2 force constants of an adsorbate by finite differences in our DFT code, 3 runs (96 atoms): 648 to 780 s each on 16 vCPUs (AMD EPYC)."]}